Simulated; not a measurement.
{"formula": "Pu(IO3)4", "space_group": "P4_2/n", "property": "phonon spectrum", "method": {"name": "harmonic phonons by finite displacements in r²SCAN+rVV10", "program": "The DFT code for the forces and phonopy 4.13 for the interpolation, with our own scripts for the force constants and sums", "known_error": "Our tests against measurement had no spectrum whose electrons changed their state."}, "notes": ["The vibrations are calculated without spin–orbit coupling, which can shift them with such heavy atoms.", "We haven't tested the vibrations of any compound of Np, Pu, Am or Cm against measurement.", "The remaining notes are on the crystal's structure and ground state.", "A partly filled 5f shell has several states in r²SCAN, and a calculation can end in one that is up to 0.1 eV per atom above the lowest, with another gap and another ranking of the magnetic orders.", "r²SCAN puts the filled 5f levels of plutonium too high and the empty ones too low, so the real gap may be much wider than r²SCAN's, as it was by 1.5 to 2 eV in our tests of three dioxides.", "r²SCAN+rVV10 can choose the wrong magnetic order, or give one to a crystal that really has none."], "caution": "Some of these results are doubtful; see the notes after them.", "structure": {"origin_choice": 2, "cell": {"a": 9.728, "c": 5.311}, "sites": [["Pu", "2a", 0.25, 0.25, 0.25], ["I", "8g", 0.0285, 0.7494, 0.2206], ["O", "8g", 0.0581, 0.3353, 0.0415], ["O", "8g", 0.0918, 0.3266, 0.5503], ["O", "8g", 0.1256, 0.8355, 0.7536]], "relaxed_in": "r²SCAN+rVV10", "starting_structure": "a measured one from the Crystallography Open Database"}, "values": {"has_imaginary_modes": null, "highest_frequency_cm-1": null, "mean_frequency_cm-1": null, "zero_point_energy_meV_per_atom": null, "vibrational_entropy_J_per_K_mol_atoms": null, "isochoric_heat_capacity_J_per_K_mol_atoms": null}, "ground_state": {"method": "r²SCAN+rVV10", "program": "dft", "energy_above_hull_meV_per_atom": 0, "magnetic_order": "ferromagnetic", "kind_of_order_is_decided_in_this_method": false}, "notes_on_the_results": {"notes": ["The spectrum isn't settled, since shifts of the atoms by about 0.003 Å changed the energy or the moments by more than harmonic forces allow.", "So the following numbers, which the forces give all the same, don't count as values. They may be far off, and show neither that the crystal is stable nor that it would distort. They were found by frozen waves at 6 distinct wavevectors, interpolated by phonopy from a superlattice that is at least 10 Å across. The lowest mode is 808i cm⁻¹ at Z.", "At Γ the optical modes are at 734i, 684i, 16, 54 (×2), 68, 68 (×2), 77 (×2), 79, 80, 90 (×2), 97 (×2), 103, 106, 116, 119, 124 (×2), 124, 134 (×2), 142, 144, 151, 155, 156, 164 (×2), 180, 181 (×2), 181 (×2), 186 (×2), 203, 207, 218, 218 (×2), 227 (×2), 233, 239, 269, 275, 290, 316, 317, 323 (×2), 332 (×2), 349, 351, 373, 374 (×2), 377, 382, 386 (×2), 388, 417 (×2), 425, 428, 437, 445 (×2), 452, 656, 673 (×2), 675 (×2), 683, 683, 684, 740 (×2), 746 (×2), 768, 788, 789, 809, 810, 813 (×2), 816 (×2), 828, 837 and 909 cm⁻¹. That is without the field of a longitudinal wave, with which the highest is 911 cm⁻¹. No mode elsewhere is higher.", "On the zone's boundary, where a wave doubles the cell, the lowest mode at each point is 808i cm⁻¹ at Z, 756i cm⁻¹ at A, 755i cm⁻¹ at R, 721i cm⁻¹ at X and 699i cm⁻¹ at M.", "With every imaginary mode, which is 7.0% of all, taken as a real one of the same size, the sums over the zone give a mean frequency of 361 cm⁻¹, a zero-point energy of 67.2 meV per atom, and at 298 K an entropy of 23.0 and a heat capacity of 18.8 J/(K·mol of atoms). The lowest gap in the spectrum runs from 462 to 627 cm⁻¹.", "The remaining notes are on the crystal's structure and ground state.", "The ground state's moments on plutonium are the spins alone, without the orbital moments that spin–orbit coupling brings. The real moments on plutonium, and their order, may be quite different, or they may vanish.", "The magnetic order is undecided, since the lowest states are too close to rank with confidence."]}, "run_times": {"this_property": ["r²SCAN+rVV10 single point, 12 runs (spin-polarised): from 1.9 min (34 atoms, 64 k-points) to 48 min (68 atoms, 32 k-points) on 16 vCPUs (AMD EPYC), summing to 4.2 h.", "r²SCAN+rVV10 single point, 106 runs (spin-polarised): from 8.6 min (34 atoms, 64 k-points) to 74 min (68 atoms, 32 k-points) on 32 vCPUs, summing to 64 h.", "PBEsol+U single point, 2 runs (34 atoms, 24 k-points, spin-polarised): 59 to 77 s each on 4 vCPUs (AMD EPYC).", "PBEsol+U search for the lowest filling of the orbitals (34 atoms, 8 k-points, spin-polarised, light settings): 4.0 min on 4 vCPUs (AMD EPYC).", "PBEsol+U relaxation, 2 runs (34 atoms, spin-polarised): 49 s (72 k-points, 2 steps) and 2.9 min (24 k-points, 12 steps) on 16 vCPUs (AMD EPYC).", "PBEsol+U single point with band energies, 2 runs (34 atoms, 72 k-points, spin-polarised): 47 s (bands at 6 k-points) and 70 s (bands at 42 k-points) on 16 vCPUs (AMD EPYC).", "PBEsol+U DFPT permittivity and Born charges with their ground state (34 atoms, 45 k-points, 96-point k-mesh for the field's response in a reduced basis, spin-polarised): 7.7 min on 32 vCPUs (AMD EPYC).", "phonopy, phonon spectrum and thermal properties from given force constants (34 atoms): 9 s on 4 vCPUs (AMD EPYC).", "Together these used 2112 vCPU-hours."]}}